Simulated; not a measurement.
{"formula": "Cs2NaMo3F12", "space_group": "R-3m", "property": "effective masses", "method": {"name": "r²SCAN+U without spin–orbit coupling or phonons, as the bare bands' conductivity masses, averaged over each edge's carriers at 300 K", "program": "The DFT code and BoltzTraP2 26.3.1"}, "notes": ["A carrier's mass is the harmonic mean over directions.", "The distance to the next band is the least at one k-point, among the states within 0.1 eV of the edge.", "A density-of-states mass is that of one band with both spins which would hold as many carriers.", "The moments are held in their order, which a real crystal may have lost at 300 K. Another order, even of nearly the same energy, can halve or double a heavy mass.", "These masses can depend strongly on the U, and with the same U two codes differed by a quarter in one of our tests. Real carriers in such a crystal may hop as small polarons, which are left out.", "Coordinates of k are in the reciprocal axes of the conventional cell.", "The remaining notes are on the crystal's structure and ground state.", "The gap in r²SCAN+U may be too narrow, but a U on Mo or W can also open a gap in a crystal that is really a metal.", "r²SCAN+U can choose the wrong magnetic order, or give one to a crystal that really has none."], "caution": "Some of these results are doubtful; see the notes after them.", "values": {"electron_mass_mₑ": 1.1, "electron_masses_by_direction_mₑ": {"in the ab plane": 0.99, "along c": 1.7}, "electron_density_of_states_mass_mₑ": 1.1, "effective_density_of_conduction_states_at_300_K_per_cm3": 2.7e+19, "conduction_bottom_at": "Γ", "distance_to_the_next_conduction_band_of_its_spin_eV": 0.05, "distance_to_the_conduction_bottom_of_the_other_spin_eV": 0.0, "hole_mass_mₑ": 7.0, "hole_masses_by_direction_mₑ": {"in the ab plane": 5.0, "along c": 36}, "hole_density_of_states_mass_mₑ": 9.2, "effective_density_of_valence_states_at_300_K_per_cm3": 7e+20, "valence_top_at": "zone-boundary point k = (0, 0, 1.5)", "distance_to_the_next_valence_band_of_its_spin_eV": 0.0, "distance_to_the_valence_top_of_the_other_spin_eV": "over 3"}, "structure": {"cell": {"a": 7.723, "c": 19.083}, "sites": [["Cs", "6c", 0, 0, 0.3667], ["Na", "3a", 0, 0, 0], ["Mo", "9d", 0.5, 0, 0.5], ["F", "18h", 0.1343, 0.8657, 0.1847], ["F", "18h", 0.1456, 0.8544, 0.9384]], "relaxed_in": "r²SCAN+U (U = 2.7 eV on Mo)", "starting_structure": "a calculated one from the Alexandria database"}, "ground_state": {"method": "r²SCAN+U", "program": "dft", "energy_above_hull_meV_per_atom": 20, "magnetic_order": "ferromagnetic", "kind_of_order_is_decided_in_this_method": false}, "notes_on_the_results": {"notes": ["Holes, whose edge lies at the zone-boundary point k = (0, 0, 1.5): 5.00 mₑ in the ab plane and 36.0 along c, with a harmonic mean of 7.02. Their density-of-states mass, that of one band with both spins which would hold as many carriers as all their valleys do, is 9.20 mₑ. Two bands of one spin meet at the edge, to within 5 meV. The other spin's edge lies about 3.04 eV lower.", "The remaining notes are on the crystal's structure and ground state.", "The magnetic order is undecided, since the lowest states are too close to rank with confidence."], "on_the_method": {"known_error": "We have no test on magnets or on bands as narrow as its holes', whose masses depend strongly on the functional and the U, and whose real carriers often hop as small polarons."}}, "run_times": {"this_property": ["r²SCAN+U single point with band energies, 5 runs (18 atoms, 128 k-points, spin-polarised): from 17 s (bands at 28 k-points) to 79 s (bands at 320 k-points) on 16 vCPUs (Intel Xeon), summing to 3.8 min.", "BoltzTraP2, band interpolation and Boltzmann transport (18 atoms, 11 bands, 347 irreducible k-points): 7 s on 4 vCPUs (AMD EPYC).", "Together these used 62 vCPU-minutes."]}}